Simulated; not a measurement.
{"formula": "Mg2SeS", "space_group": "I-42d", "property": "Seebeck coefficient against doping and temperature", "of": {"carriers": "electrons"}, "method": {"name": "Boltzmann equation at a constant relaxation time, on r²SCAN's bands with spin–orbit coupling", "program": "The DFT code and BoltzTraP2 26.3.1", "known_error": "In our only tests with gaps over 1 eV in r²SCAN, on three oxides and TiCoSb, whose gaps reach 2.2 eV, it fell short of all 14 measured coefficients, typically by a third."}, "notes": ["BoltzTraP2 interpolated the bands from 90 k-points that symmetry leaves distinct, and misses further points near the edges by about 1 meV.", "Each mass is that of one parabolic band with as many electrons and the same conductivity or Seebeck coefficient.", "The values without an axis are for grains of all orientations side by side.", "While one sign of carrier conducts, the coefficient depends on how the relaxation time changes with energy, and not on its length. The second set of values has scattering in proportion to the density of states, which in doped crystals missed measurements by more, nearly always falling short, and sometimes had the wrong sign.", "Doping only moves the Fermi level in the static crystal's bands, which is crude at 10²¹ per cm³. Phonon drag and polarons are left out, and whether the crystal can be so doped or so heated isn't calculated.", "The remaining notes are on the crystal's structure and ground state.", "The gap in r²SCAN is typically 20 to 30% too narrow, by our tests."], "caution": "Some of these results are doubtful; see the notes after them.", "structure": {"cell": {"a": 5.806, "c": 11.587}, "sites": [["Mg", "8d", 0.266, 0.25, 0.125], ["Se", "4a", 0, 0, 0], ["S", "4b", 0, 0, 0.5]], "relaxed_in": "r²SCAN", "starting_structure": "a calculated one from the Alexandria database"}, "values": {"net_doping_per_cm3": [1e+18, 1e+19, 1e+20, 1e+21], "seebeck_coefficient_microvolt_per_K": {"300 K": [-313, -136, -39, null], "600 K": [-406, -216, -92, null], "900 K": [-476, -285, -147, null]}, "seebeck_coefficient_with_scattering_by_density_of_states_microvolt_per_K": {"300 K": [-265, -99, -8, null], "600 K": [-352, -165, -18, null], "900 K": [-402, -209, -43, null]}, "seebeck_coefficient_by_axis_microvolt_per_K": {"a": {"300 K": [-313, -136, -39, null], "600 K": [-406, -216, -92, null], "900 K": [-476, -285, -147, null]}, "c": {"300 K": [-314, -136, -39, null], "600 K": [-406, -216, -92, null], "900 K": [-476, -285, -146, null]}}, "conductivity_over_relaxation_time_1e18_per_ohm_m_s": {"300 K": [0.11, 1.1, 9.6, null], "600 K": [0.11, 1.1, 9.3, null], "900 K": [0.1, 1.0, 8.8, null]}, "conductivity_over_relaxation_time_by_axis_1e18_per_ohm_m_s": {"a": {"300 K": [0.11, 1.1, 9.6, null], "600 K": [0.11, 1.1, 9.3, null], "900 K": [0.1, 1.0, 8.8, null]}, "c": {"300 K": [0.11, 1.1, 9.6, null], "600 K": [0.11, 1.1, 9.3, null], "900 K": [0.1, 1.0, 8.8, null]}}, "fermi_level_above_the_conduction_band_bottom_eV": {"300 K": [-0.03, 0.06, 0.29, null], "600 K": [-0.11, 0.02, 0.27, null], "900 K": [-0.22, -0.03, 0.23, null]}, "conductivity_mass_in_electron_masses": {"300 K": [0.25, 0.26, 0.29, null], "600 K": [0.26, 0.27, 0.3, null], "900 K": [0.28, 0.28, 0.32, null]}, "seebeck_mass_in_electron_masses": {"300 K": [0.24, 0.25, 0.28, null], "600 K": [0.25, 0.26, 0.35, null], "900 K": [0.29, 0.3, 0.42, null]}, "highest_power_factor_over_relaxation_time_1e10_W_per_m_K2_s": {"300 K": 6.0, "600 K": 21, "900 K": 40}, "doping_at_that_power_factor_per_cm3": {"300 K": 4e+20, "600 K": 5e+20, "900 K": 5e+20}, "seebeck_coefficient_at_that_power_factor_microvolt_per_K": {"300 K": -43, "600 K": -78, "900 K": -103}, "with_a_coefficient_of_at_least_100_microvolt_per_K": {"highest_power_factor_over_relaxation_time_1e10_W_per_m_K2_s": {"300 K": 2.0, "600 K": 6.7}, "doping_at_that_power_factor_per_cm3": {"300 K": 1e+19, "600 K": 7e+19}, "seebeck_coefficient_at_that_power_factor_microvolt_per_K": {"300 K": -131, "600 K": -101}}, "gap_of_these_bands_eV": 3.57}, "ground_state": {"method": "r²SCAN", "program": "dft", "energy_above_hull_meV_per_atom": 22, "magnetic_order": "none"}, "notes_on_the_results": {"notes": ["The bands have a gap of 3.57 eV, against a gap of 3.64 eV without spin–orbit coupling.", "Within 0.3 eV of their bottom, the conduction bands have minima at Γ (one valley).", "A null Seebeck coefficient at one doping is where the Fermi level would lie over 0.5 eV beyond the gap, which wasn't calculated.", "The highest power factor is sought among the dopings of 10¹⁷ to 10²¹ per cm³ that give the coefficient the carriers' own sign, and leave the Fermi level within 0.5 eV of the gap. At 300, 600 and 900 K it is still rising at one of those limits. At 300 and 600 K its coefficient is under 100 μV/K in size, so the carriers' own conduction of heat would leave a poor thermoelectric."]}, "run_times": {"this_property": ["r²SCAN+SOC single point with band energies, 3 runs (8 atoms, 75 k-points): from 6 s (bands at 16 k-points) to 10 s (bands at 75 k-points) on 16 vCPUs (AMD EPYC), summing to 26 s.", "BoltzTraP2, band interpolation and Boltzmann transport (8 atoms, 20 bands, 90 irreducible k-points): 8 s on 4 vCPUs (Intel Xeon).", "BoltzTraP2, band interpolation and search for valleys (8 atoms, 20 bands, 90 irreducible k-points): 3 s on 4 vCPUs (Intel Xeon).", "Together these used 7.7 vCPU-minutes."]}}